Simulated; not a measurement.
{"formula": "KNa4GeAs3", "space_group": "Pnma", "property": "effective masses", "method": {"name": "r²SCAN+rVV10 without spin–orbit coupling or phonons, as the bare bands' conductivity masses, averaged over each edge's carriers at 300 K", "program": "The DFT code and BoltzTraP2 26.3.1", "known_error": "In our tests against HSE06 with spin–orbit coupling, r²SCAN's mean masses were 8% off for the electrons of 12 semiconductors and 13% off for the holes of nine, which were mostly too light."}, "notes": ["A carrier's mass is the harmonic mean over directions.", "The distance to the next band is the least at one k-point, among the states within 0.1 eV of the edge.", "Coordinates of k are in the reciprocal axes of the conventional cell."], "caution": "The crystal's structure or ground state is in some doubt; see the notes after the results.", "values": {"electron_mass_mₑ": 0.54, "electron_masses_by_direction_mₑ": {"along a": 0.49, "along c": 0.51, "along b": 0.63}, "electron_density_of_states_mass_mₑ": 0.82, "effective_density_of_conduction_states_at_300_K_per_cm3": 1.9e+19, "conduction_bottom_at": "zone-boundary point k = (0, 0.5, 0)", "distance_to_the_next_conduction_band_eV": 0.0, "hole_mass_mₑ": 1.4, "hole_masses_by_direction_mₑ": {"along b": 0.62, "along a": 2.8, "along c": 6.8}, "hole_density_of_states_mass_mₑ": 2.9, "effective_density_of_valence_states_at_300_K_per_cm3": 1.2e+20, "valence_top_at": "Γ", "distance_to_the_next_valence_band_eV": 0.0}, "structure": {"cell": {"a": 15.077, "b": 4.715, "c": 13.05}, "sites": [["K", "4c", 0.0164, 0.25, 0.1281], ["Na", "4c", 0.0631, 0.25, 0.4273], ["Na", "4c", 0.0796, 0.25, 0.69], ["Na", "4c", 0.2576, 0.25, 0.2641], ["Na", "4c", 0.2867, 0.25, 0.559], ["Ge", "4c", 0.2941, 0.25, 0.9152], ["As", "4c", 0.14, 0.25, 0.908], ["As", "4c", 0.3658, 0.25, 0.075], ["As", "4c", 0.3824, 0.25, 0.7674]], "relaxed_in": "r²SCAN+rVV10", "starting_structure": "a measured one from the Crystallography Open Database"}, "ground_state": {"method": "r²SCAN+rVV10", "program": "dft", "energy_above_hull_meV_per_atom": 0, "magnetic_order": "none"}, "notes_on_the_results": {"notes": ["Two bands meet at the conduction bottom, to within 5 meV.", "The remaining notes are on the crystal's structure and ground state.", "At its size, the gap in r²SCAN+rVV10 is typically 20 to 40% too narrow, by our tests, and can be under half the real one."]}, "run_times": {"this_property": ["r²SCAN+rVV10 single point with band energies, 6 runs (36 atoms, 24 k-points): from 56 s (bands at 22 k-points) to 3.4 min (bands at 320 k-points) on 16 vCPUs, summing to 14 min.", "BoltzTraP2, band interpolation and Boltzmann transport (36 atoms, 17 bands, 465 irreducible k-points): 10 s on 4 vCPUs (Intel Xeon).", "Together these used 3.6 vCPU-hours."]}}